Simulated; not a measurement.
{"formula": "Cs2Pb2TeSe2", "space_group": "C2/m", "property": "relaxed structure and formation energy", "method": {"name": "r²SCAN+rVV10", "program": "dft"}, "notes": ["A learned potential took the relaxation's first steps, and DFT finished it. No distortion of lower symmetry was looked for, except any that an order of spins or orbitals brings, so the crystal may be unstable against one.", "The values with spin–orbit coupling rest on a further run, with no atom moved. All the others leave it out. In our tests on four compounds of Pb, formation energies lay 0.12 eV per atom below measured enthalpies on average without the coupling, and 0.03 below with it.", "The hull is built from a list of measured and predicted phases of these elements, in the same method. Most of those were relaxed by a learned potential and then loosely by DFT, which in a few left the potential's cell as it was.", "Without spin–orbit coupling, which lowers free atoms of Tl, Pb, Bi and Po, the cohesive energy is too high.", "The formation energy is relative to bcc Cs, fcc Pb, trigonal Te and trigonal Se.", "Our list of phases has no other structure of this formula, so none was compared.", "Its two gaps alone don't show whether spin–orbit coupling has inverted the bands.", "Without spin–orbit coupling, the gap in r²SCAN+rVV10 of a compound of Pb, Bi or Po can be far wider than the real one, as it is in PbTe and Bi₂Te₃.", "With spin–orbit coupling a gap in r²SCAN+rVV10 is usually too narrow, unless the bands are inverted, so it needn't be nearer the real one than the gap without."], "caution": "Some of these results are doubtful; see the notes after them.", "structure": {"cell": {"a": 13.896, "b": 4.272, "c": 10.37, "beta": 118.81}, "sites": [["Cs", "4i", 0.4388, 0, 0.6593], ["Pb", "4i", 0.2416, 0, 0.128], ["Te", "2a", 0, 0, 0], ["Se", "4i", 0.1829, 0, 0.6683]], "relaxed_in": "r²SCAN+rVV10", "before_relaxation": {"source": "a calculated one from the Alexandria database", "space_group": "C2/m", "cell": {"a": 14.525, "b": 4.364, "c": 10.569, "beta": 120.22}, "sites": [["Cs", "4i", 0.436, 0, 0.662], ["Pb", "4i", 0.2364, 0, 0.1269], ["Te", "2a", 0, 0, 0], ["Se", "4i", 0.1849, 0, 0.6704]]}}, "values": {"formation_energy_eV_per_atom": -0.893, "energy_above_hull_meV_per_atom": 47, "cohesive_energy_eV_per_atom": 3.13, "band_gap_eV": 0.46, "gap_is_direct": true, "least_direct_gap_eV": 0.46, "density_g_per_cm3": 5.95, "volume_Å3_per_atom": 38.52, "magnetic_order": "none", "formation_energy_with_spin_orbit_eV_per_atom": -0.861, "band_gap_with_spin_orbit_eV": 0.28, "least_direct_gap_with_spin_orbit_eV": 0.28, "dimensions_of_bonding": 3, "is_polar": false, "nearest_neighbours_Å": {"Pb–Se": 2.83, "Pb–Te": 2.96, "Cs–Se": 3.6}, "neighbours": {"Cs": "5 Se (1 at 3.60, 2 at 3.66 and 2 at 3.97 Å), 2 Te at 3.86 Å and 1 Pb at 3.89 Å", "Pb": "2 Se at 2.83 Å, 1 Te at 2.96 Å and 2 Pb at 3.50 Å [PbSe₂Te, with angles of 98 and 106°]", "Te": "2 Pb at 2.96 Å (180° apart) and 4 Cs at 3.86 Å", "Se": "2 Pb at 2.83 Å (98° apart) and 5 Cs (1 at 3.60, 2 at 3.66 and 2 at 3.97 Å)"}, "lowest_mixture_of_other_formulas": [{"formula": "PbSe", "space_group": "Fm-3m", "share_of_atoms": 0.429, "formation_energy_eV_per_atom": -0.669, "structure_is_from": "the Materials Project"}, {"formula": "Cs6PbTe4", "space_group": "P6_3mc", "share_of_atoms": 0.393, "formation_energy_eV_per_atom": -1.159, "structure_is_by_analogy": true}, {"formula": "Cs2PbSe2", "space_group": "C2/m", "share_of_atoms": 0.179, "formation_energy_eV_per_atom": -1.11, "structure_is_from": "our own calculations"}], "energy_above_that_mixture_meV_per_atom": 47}, "notes_on_the_results": {"notes": ["With a gap as narrow as this crystal's, r²SCAN+rVV10 can put the wrong valley lowest, as it does in Ge.", "Through its 1 Te and 2 Se, Pb shares corners with 3 Pb (Pb–Se/Te–Pb 98 to 180°). That count leaves out Cs.", "No moments survive from a start with parallel spins.", "The band gap is direct, at Γ."], "on_the_method": {"known_error": "On compounds with a large volume per atom in our tests, it missed measured formation enthalpies by 0.06 eV per atom and volumes by 1.7% on average. Its competing phases and elements may have used any of our builds. Put on one zero, their energies agreed within 0.13 meV per atom in nine of ten, but about one magnetic run in fifty ended in another state."}}, "run_times": {"relaxation_and_ground_state": ["The learned potential PET-MAD, first guess at the structure, which DFT may not use (7 atoms): 8 s on 4 vCPUs (AMD EPYC).", "r²SCAN+rVV10 single point, 2 runs (7 atoms): 9 s (48 k-points) and 12 s (36 k-points, spin-polarised) on 4 vCPUs (Intel Xeon).", "r²SCAN+rVV10 relaxation, 2 runs (7 atoms): 8 s (144 k-points, 2 steps) and 15 s (81 k-points, 8 steps) on 16 vCPUs (Intel Xeon).", "r²SCAN+rVV10 single point with band energies (7 atoms, 108 k-points, bands at 140 k-points): 16 s on 16 vCPUs (Intel Xeon).", "r²SCAN+rVV10 single point with band energies (7 atoms, 108 k-points, bands at 12 k-points): 20 s on 4 vCPUs (Intel Xeon).", "r²SCAN+rVV10+SOC single point with band energies, 2 runs (7 atoms, 48 k-points): 11 s (bands at 8 k-points) and 13 s (with a search for the band edges over many further k-points) on 16 vCPUs (Intel Xeon).", "Together these used 20 vCPU-minutes."]}}